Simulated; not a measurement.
{"formula": "GdCu(SeO3)2Cl", "space_group": "P-1", "property": "Mössbauer parameters", "of": {"nucleus": "155Gd"}, "method": {"name": "r²SCAN", "program": "dft", "known_error": "In our tests its isomer shifts missed 17 measured ones by 0.02 mm/s on average, of a range of 0.7."}, "notes": ["The parameters are for atoms at rest. Velocities are for the γ ray of 86.5 keV. They are calculated without the U, on the structure and in the magnetic order that r²SCAN+U gave. The coupling is eQVzz, for the ground level's tabulated quadrupole moment Q of +1270 mb (Stone, IAEA, INDC(NDS)-0833, 2021). A site's number counts its element's sites in the structure's order.", "The isomer shift is against a source in SmPd₃, from the density at the nucleus by a straight line that is fitted to the measured shifts of 17 sites. Thirteen of those sites are in closely related silicides, and none is in an oxide. In our tests on three metals, Vzz was 0.4 to 1.6 times the measured one.", "Spin–orbit coupling is left out, which can move the gradients at and beside Gd. In our tests it moved some heavy elements' by next to nothing, and Bi's in Bi₂Se₃ by over half.", "The gradients are those of the magnetic state, whose order, uneven filling of the orbitals or slight distortion can give a site a gradient or an asymmetry that the structure's symmetry forbids.", "Where the asymmetry is near 1, the signs and Vzz's axis say little.", "The remaining notes are on the crystal's structure and ground state.", "In our tests on ten oxides and oxychlorides of divalent Cu, the gap in r²SCAN with a U missed measured ones by 0.4 eV on average, and was from 1.0 too narrow to 0.4 too wide.", "r²SCAN+U can choose the wrong magnetic order, or give one to a crystal that really has none."], "caution": "The crystal's structure or ground state is in some doubt; see the notes after the results.", "values": {"sites": {"Gd1": {"isomer_shift_mm_per_s": 0.59, "quadrupole_coupling_mm_per_s": -3.69, "Vzz_1e21_V_per_m2": -8.38, "asymmetry": 0.92, "Vzz_axis": "towards a neighbouring O"}, "Gd2": {"isomer_shift_mm_per_s": 0.58, "quadrupole_coupling_mm_per_s": 4.56, "Vzz_1e21_V_per_m2": 10.4, "asymmetry": 0.93, "Vzz_axis": "at 80° to its shortest bond (to O)"}}, "mean_isomer_shift_mm_per_s": 0.59}, "structure": {"cell": {"a": 7.05, "b": 9.174, "c": 12.031, "alpha": 70.33, "beta": 72.88, "gamma": 70.58}, "sites": [["Gd", "2i", 0.2338, 0.1129, 0.4298], ["Gd", "2i", 0.2476, 0.4161, 0.086], ["Cu", "2i", 0.0745, 0.6494, 0.3465], ["Cu", "2i", 0.4202, 0.8756, 0.1612], ["Se", "2i", 0.0329, 0.9073, 0.7476], ["Se", "2i", 0.0842, 0.2351, 0.9037], ["Se", "2i", 0.4429, 0.2348, 0.592], ["Se", "2i", 0.4717, 0.5641, 0.7478], ["Cl", "2i", 0.1061, 0.6206, 0.5388], ["Cl", "2i", 0.4374, 0.8547, 0.9681], ["O", "2i", 0.0167, 0.3521, 0.0016], ["O", "2i", 0.0088, 0.0003, 0.6017], ["O", "2i", 0.0673, 0.622, 0.1926], ["O", "2i", 0.111, 0.2196, 0.2356], ["O", "2i", 0.1277, 0.9605, 0.1746], ["O", "2i", 0.2021, 0.206, 0.6184], ["O", "2i", 0.3133, 0.2718, 0.8267], ["O", "2i", 0.3595, 0.3246, 0.2787], ["O", "2i", 0.3697, 0.596, 0.3018], ["O", "2i", 0.4366, 0.9274, 0.3067], ["O", "2i", 0.4564, 0.8557, 0.5236], ["O", "2i", 0.4563, 0.5074, 0.9006]], "relaxed_in": "r²SCAN+U (U = 3 eV on Cu)", "starting_structure": "a measured one from the Crystallography Open Database"}, "ground_state": {"method": "r²SCAN+U", "program": "dft", "energy_above_hull_meV_per_atom": 1, "magnetic_order": "ferrimagnetic", "kind_of_order_is_decided_in_this_method": false}, "notes_on_the_results": {"notes": ["No hyperfine field is given, since in our tests at Eu and Gd its contact part was 3 to 8 times the whole measured field.", "The remaining notes are on the crystal's structure and ground state.", "The magnetic order is undecided, since the lowest states are too close to rank with confidence. Its opposed Gd and Cu moments are equal, as in an antiferromagnet, and it counts as ferrimagnetic only because no symmetry relates their sites.", "The electrons with a U may settle in several states, and this is the lowest that a search found in this cell."]}, "run_times": {"this_property": ["r²SCAN single point, 2 runs (44 atoms, spin-polarised): 92 s (18 k-points) and 4.4 min (72 k-points) on 16 vCPUs (AMD EPYC).", "r²SCAN single point with electric field gradients (44 atoms, 72 k-points, spin-polarised): 4.1 min on 16 vCPUs (AMD EPYC).", "Together these used 2.7 vCPU-hours."]}}